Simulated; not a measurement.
{"formula": "NaSm2US6", "space_group": "R3", "property": "band gap", "method": {"name": "HSE06, without phonons or spin–orbit coupling", "program": "our DFT code", "known_error": "We have no test on such magnets, and in our tests on four magnetic dioxides of actinides HSE06 missed the measured gap by 0.3 eV on average."}, "notes": ["Whether the gap is direct is judged in the zone of the magnetic cell, which is twice as large as the crystal's primitive cell and folds its bands.", "Real 4f levels can lie within the gap, and absorb light below it.", "Spin–orbit coupling, which is left out, splits a partly filled f shell, and may change this gap markedly.", "The remaining notes are on the crystal's structure and ground state.", "Sm is calculated as trivalent, with its 4f electrons held in the core, so their moment and levels are left out. Its PAW file is pslibrary's, regenerated with an added f projector that was set by agreement with VASP.", "Sm's empty 4f level may really lie below the conduction band, and narrow the gap.", "A partly filled 5f shell has several states in r²SCAN, and a calculation can end in one that is up to 0.1 eV per atom above the lowest, with another gap and another ranking of the magnetic orders.", "The ground state's moments on uranium are the spins alone, without the orbital moments that spin–orbit coupling brings. The real moments on uranium, and their order, may be quite different, or they may vanish.", "r²SCAN puts the filled 5f levels of uranium too high and the empty ones too low, so the real gap may be much wider than r²SCAN's.", "The ground state's values with spin–orbit coupling are our DFT code's without it, plus the changes that VASP finds in r²SCAN, since our DFT code can't add it with our PAW files that hold 4f electrons in the core.", "r²SCAN+rVV10 can choose the wrong magnetic order, or give one to a crystal that really has none."], "caution": "The crystal's structure or ground state is in some doubt; see the notes after the results.", "values": {"band_gap_eV": 2.86, "gap_type": "direct", "least_direct_gap_eV": 2.86, "band_gap_with_spin_orbit_eV": null}, "structure": {"cell": {"a": 6.969, "c": 18.455}, "sites": [["Na", "3a", 0, 0, 0], ["Sm", "3a", 0, 0, 0.2052], ["Sm", "3a", 0, 0, 0.717], ["U", "3a", 0, 0, 0.5156], ["S", "9b", 0.0046, 0.3688, 0.7748], ["S", "9b", 0.0502, 0.6764, 0.2731]], "relaxed_in": "r²SCAN+rVV10", "starting_structure": "a calculated one from the Alexandria database"}, "ground_state": {"method": "r²SCAN+rVV10", "program": "our DFT code", "energy_above_hull_meV_per_atom": 78, "band_gap_eV": 1.45, "band_gap_with_spin_orbit_eV": 1.2, "magnetic_order_without_4f_moments": "antiferromagnetic", "kind_of_order_is_decided_in_this_method": false}, "notes_on_the_results": {"notes": ["HSE06 with spin–orbit coupling isn't set up here for magnets. The change that the coupling makes in VASP's r²SCAN would leave a gap of 2.62 eV, but what it does to this partly filled shell there needn't hold in HSE06.", "The remaining notes are on the crystal's structure and ground state.", "The magnetic order is undecided, since the lowest states are too close to rank with confidence.", "The gap depends on the order: in r²SCAN+rVV10 and on the same k-points, another state, with a net moment of 1.0 μB per formula unit, has a gap that is 0.05 eV narrower.", "The ground state's band edges weren't searched for again with spin–orbit coupling, so its gap with that may be too wide."]}, "run_times": {"this_property": ["Our DFT code, HSE06 single point with band energies (20 atoms, 16 k-points, bands at 2 k-points, spin-polarised): 4.4 min on 16 vCPUs (AMD EPYC).", "Our DFT code, HSE06 single point with band energies (20 atoms, 16 k-points, bands at 2 k-points, spin-polarised): 2.2 min on 32 vCPUs (AMD EPYC).", "Our DFT code, PBEsol+U single point, 2 runs (20 atoms, 16 k-points, spin-polarised): 11 to 13 s each on 4 vCPUs (AMD EPYC).", "Our DFT code, PBEsol+U search for the lowest filling of the orbitals (20 atoms, 16 k-points, spin-polarised, light settings): 11 s on 4 vCPUs (AMD EPYC).", "Together these used 2.4 vCPU-hours."]}}